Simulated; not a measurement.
{"formula": "BaYCuSeS2", "space_group": "Cmcm", "property": "Seebeck coefficient against doping and temperature", "of": {"carriers": "electrons"}, "method": {"name": "Boltzmann equation at a constant relaxation time, on HSE06's bands with spin–orbit coupling, as our own script fitted them to its levels and r²SCAN's", "program": "The DFT code and BoltzTraP2 26.3.1", "known_error": "In our only tests with gaps over 1 eV in r²SCAN, on three oxides and TiCoSb, whose gaps reach 2.2 eV, it fell short of all 14 measured coefficients, typically by a third. Our checks add no k-points between the lines that a note describes, so a value can occasionally be off by several times what they show, above all where many bands cross near an edge, as in a supercell."}, "notes": ["Each mass is that of one parabolic band with as many electrons and the same conductivity or Seebeck coefficient.", "The values without an axis are for grains of all orientations side by side.", "While one sign of carrier conducts, the coefficient depends on how the relaxation time changes with energy, and not on its length. The second set of values has scattering in proportion to the density of states, which in doped crystals missed measurements by more, nearly always falling short, and sometimes had the wrong sign.", "The highest power factor is sought among the dopings of 10¹⁷ to 10²¹ per cm³ that give the coefficient the carriers' own sign, and leave the Fermi level within 0.5 eV of the gap.", "Doping only moves the Fermi level in the static crystal's bands, which is crude at 10²¹ per cm³. Phonon drag and polarons are left out, and whether the crystal can be so doped or so heated isn't calculated.", "The remaining notes are on the crystal's structure and ground state.", "r²SCAN puts Cu's and Ag's filled d levels too high, so such a compound's gap is typically 0.6 to 1.1 eV too narrow, and can close."], "structure": {"cell": {"a": 4.056, "b": 13.781, "c": 10.526}, "sites": [["Ba", "4c", 0, 0.2439, 0.25], ["Y", "4a", 0, 0, 0], ["Cu", "4c", 0, 0.532, 0.25], ["Se", "4c", 0, 0.9259, 0.25], ["S", "8f", 0, 0.3732, 0.5679]], "relaxed_in": "r²SCAN", "starting_structure": "a calculated one from the Open Quantum Materials Database"}, "values": {"net_doping_per_cm3": [1e+18, 1e+19, 1e+20, 1e+21], "seebeck_coefficient_microvolt_per_K": {"300 K": [-436, -243, -86, null], "600 K": [-527, -330, -150, null], "900 K": [-580, -383, -195, -60]}, "seebeck_coefficient_with_scattering_by_density_of_states_microvolt_per_K": {"300 K": [-392, -202, -59, null], "600 K": [-480, -285, -111, null], "900 K": [-531, -334, -150, -27]}, "seebeck_coefficient_by_axis_microvolt_per_K": {"a": {"300 K": [-436, -243, -86, null], "600 K": [-527, -331, -151, null], "900 K": [-583, -385, -198, -68]}, "b": {"300 K": [-440, -246, -88, null], "600 K": [-529, -332, -150, null], "900 K": [-579, -381, -190, -32]}, "c": {"300 K": [-435, -242, -84, null], "600 K": [-524, -327, -146, null], "900 K": [-576, -379, -190, -60]}}, "conductivity_over_relaxation_time_1e18_per_ohm_m_s": {"300 K": [0.049, 0.48, 4.7, null], "600 K": [0.048, 0.47, 4.7, null], "900 K": [0.047, 0.46, 4.6, 40]}, "conductivity_over_relaxation_time_by_axis_1e18_per_ohm_m_s": {"a": {"300 K": [0.084, 0.84, 8.1, null], "600 K": [0.082, 0.82, 8.0, null], "900 K": [0.08, 0.8, 8.0, 74]}, "b": {"300 K": [0.031, 0.31, 3.1, null], "600 K": [0.031, 0.31, 3.1, null], "900 K": [0.03, 0.3, 3.0, 21]}, "c": {"300 K": [0.031, 0.31, 3.0, null], "600 K": [0.03, 0.3, 2.9, null], "900 K": [0.029, 0.29, 2.8, 23]}}, "undoped_seebeck_coefficient_microvolt_per_K": {"900 K": -346}, "undoped_seebeck_coefficient_with_scattering_by_density_of_states_microvolt_per_K": {"900 K": -780}, "undoped_seebeck_coefficient_by_axis_microvolt_per_K": {"a": {"900 K": -427}, "b": {"900 K": -771}, "c": {"900 K": null}}, "undoped_conductivity_over_relaxation_time_1e18_per_ohm_m_s": {"900 K": 2.8e-05}, "undoped_conductivity_over_relaxation_time_by_axis_1e18_per_ohm_m_s": {"a": {"900 K": 4.6e-05}, "b": {"900 K": 1.4e-05}, "c": {"900 K": 2.3e-05}}, "undoped_carriers_of_each_sign_per_cm3": {"900 K": 390000000000000.0}, "fermi_level_above_the_conduction_band_bottom_eV": {"300 K": [-0.06, 0.0, 0.12, null], "600 K": [-0.19, -0.06, 0.1, null], "900 K": [-0.33, -0.15, 0.07, 0.5]}, "conductivity_mass_in_electron_masses": {"300 K": [0.58, 0.58, 0.59, null], "600 K": [0.59, 0.59, 0.6, null], "900 K": [0.61, 0.61, 0.62, 0.71]}, "seebeck_mass_in_electron_masses": {"300 K": [0.64, 0.64, 0.65, null], "600 K": [0.65, 0.65, 0.65, null], "900 K": [0.65, 0.65, 0.66, 0.67]}, "highest_power_factor_over_relaxation_time_1e10_W_per_m_K2_s": {"300 K": 3.8, "600 K": 11, "900 K": 19}, "doping_at_that_power_factor_per_cm3": {"300 K": 4e+19, "600 K": 1e+20, "900 K": 2e+20}, "seebeck_coefficient_at_that_power_factor_microvolt_per_K": {"300 K": -133, "600 K": -134, "900 K": -135}, "gap_of_these_bands_eV": 1.95}, "ground_state": {"method": "r²SCAN", "program": "dft", "energy_above_hull_meV_per_atom": 21, "magnetic_order": "none"}, "notes_on_the_results": {"notes": ["The bands are r²SCAN's, corrected by a fit to HSE06's own levels at 36 k-points. Near the edges the fit misses a point that is left out of it by about 4 meV, on average.", "The bands have a gap of 1.95 eV, against a gap of 1.34 eV in r²SCAN with spin–orbit coupling.", "Within 0.3 eV of their bottom, the conduction bands have minima at the zone-boundary point k = (0, 1, 0) (one valley). Here k is in the reciprocal axes of the conventional cell. Valleys with a barrier of under 15 meV between them count as one. Where two bands cross, the interpolation can make the crossing look like a valley.", "The sums count the calculated bands' states within 1.2 eV of the band edges, with BoltzTraP2's limit on the Fermi function's argument (fd._FD_XMAX) set to 60. For the second set, our script finds the mean squared velocity at each energy in bins of 0.005 meV, on up to eight randomly shifted k-meshes.", "BoltzTraP2 interpolated the bands from 367 k-points that symmetry leaves distinct, and misses further points near the edges by about 1 meV. The crystal's lattice planes lie up to 10.5 Å apart, so each k-point near a band edge was put on a line of 12 across the zone, at right angles to those planes. As a check, the sums were repeated with lines of half as many, and with a Fourier series that is smoother from one line to the next, each time with other random shifts. That changes the given tables of Seebeck coefficients and conductivities by 5% or less, with a coefficient's size taken as at least 86 μV/K and at most 500. Any that it changes by over 5%, or doesn't give, is null, as is an axis's coefficient wherever its conductivity is. So is any mass or power factor that rests on one, or itself changes by over 10%, or whose best doping isn't settled.", "The undoped values hang on the gap, and the coefficient above all on the assumption that electrons and holes have the same relaxation time. At 900 K they hold only for a perfect crystal, since a real one's defects can outnumber so few carriers. At 300 and 600 K so few carriers cross the gap that they aren't given.", "A Seebeck coefficient is also null where the Fermi level would lie over 0.5 eV beyond the gap, which wasn't calculated."]}, "run_times": {"this_property": ["r²SCAN+SOC single point with band energies, 5 runs (12 atoms, 48 k-points): from 9 s (bands at 7 k-points) to 49 s (bands at 77 k-points) on 16 vCPUs, summing to 1.9 min.", "Gaussian-process model of a hybrid's correction to the bands, 3 runs: 1 to 2 s each on 4 vCPUs (AMD EPYC), summing to 5 s.", "HSE06+SOC single point with band energies, 2 runs (12 atoms, 12 k-points, light settings): 93 s (bands at 12 k-points) and 4.1 min (bands at 18 k-points) on 16 vCPUs (Intel Xeon).", "r²SCAN+SOC single point with band energies, 2 runs (12 atoms, 48 k-points, bands at 100 k-points): 46 to 54 s each on 16 vCPUs (Intel Xeon).", "BoltzTraP2, band interpolation and Boltzmann transport, 3 runs (12 atoms, 9 bands): from 9 s (367 irreducible k-points) to 11 s (259 irreducible k-points) on 4 vCPUs (AMD EPYC), summing to 31 s.", "BoltzTraP2, band interpolation and search for valleys (12 atoms, 9 bands, 173 irreducible k-points): 4 s on 4 vCPUs (AMD EPYC).", "Together these used 2.5 vCPU-hours."]}}